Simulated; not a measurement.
{"formula": "MgBeTe2", "space_group": "Pmn2_1", "property": "band gap under pressure", "method": {"name": "r²SCAN+rVV10, from cells of slightly less and more volume with the shape and atoms relaxed, at 0 K", "program": "dft", "known_error": "In our tests of r²SCAN on nine mostly stiff crystals without moments, the gap's dE/d ln V was on average 1.0 eV from the measured one and its dE/dP 7 meV per GPa, though a soft crystal's error per GPa can be many times that."}, "notes": ["The slopes leave out spin–orbit coupling, which can change them.", "The remaining notes are on the crystal's structure and ground state.", "The gap in r²SCAN+rVV10 is typically 20 to 30% too narrow, by our tests.", "With spin–orbit coupling a gap in r²SCAN+rVV10 is usually too narrow, so it needn't be nearer the real one than the gap without."], "values": {"gap_slope_with_pressure_meV_per_GPa": -59.0, "gap_slope_with_log_volume_eV": 2.79, "least_direct_gap_slope_with_log_volume_eV": 2.79, "hydrostatic_bulk_modulus_GPa": 47.2}, "structure": {"cell": {"a": 4.21, "b": 8.663, "c": 6.021}, "sites": [["Mg", "2a", 0, 0.1397, 0], ["Be", "2a", 0, 0.6099, 0.0027], ["Te", "2a", 0, 0.3987, 0.2755], ["Te", "2a", 0, 0.8535, 0.2079]], "relaxed_in": "r²SCAN+rVV10", "starting_structure": "a calculated one from the Alexandria database"}, "ground_state": {"method": "r²SCAN+rVV10", "program": "dft", "energy_above_hull_meV_per_atom": 49, "band_gap_eV": 2.34, "band_gap_with_spin_orbit_eV": 2.13, "magnetic_order": "none"}, "notes_on_the_results": {"notes": ["With 2% less and more volume (steps of 0.02 in ln V), and the shape and atoms relaxed, the pressure changes by +0.98 and −0.91 GPa, which is a bulk modulus of 47.2 GPa. Each 1% of volume changes a by 0.39%, b by 0.27% and c by 0.34%.", "The r²SCAN+rVV10 gap changes by −57 meV when squeezed and by +54 meV when stretched, so dE/d ln V is 2.79 eV and dE/dP is −59.0 meV per GPa.", "The gap stays direct, so the least direct gap has nearly the same slope."]}, "run_times": {"this_property": ["r²SCAN+rVV10 relaxation in a fixed cell, 8 runs (8 atoms, 180 k-points): from 8 s (1 step) to 16 s (4 steps) on 16 vCPUs (AMD EPYC), summing to 1.7 min.", "r²SCAN+rVV10 single point with band energies, 3 runs (8 atoms, bands at 42 k-points): from 17 s (48 k-points) to 17 s (54 k-points) on 4 vCPUs (AMD EPYC), summing to 51 s.", "Together these used 31 vCPU-minutes."]}}